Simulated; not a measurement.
{"formula": "KTiPSe5", "space_group": "C2/m", "property": "spin–orbit splittings at the band edges", "method": {"name": "r²SCAN with spin–orbit coupling", "program": "dft", "known_error": "In our tests on 11 semiconductors with no atom heavier than tellurium, r²SCAN's split-off energies were typically 5% under the measured ones (in Carrier and Wei, arXiv:cond-mat/0403409), while its gaps are usually too narrow, and its spin splittings have had only one test against measurement (Sakano et al., arXiv:1205.3005)."}, "notes": ["The bands, and so the gap, were made self-consistent with spin–orbit coupling, with no atom moved.", "The crystal has an inversion, which with time reversal keeps every level twofold, so no band's spins are split.", "Coordinates of k are in the reciprocal axes of the conventional cell."], "caution": "The crystal's structure or ground state is in some doubt; see the notes after the results.", "values": {"r²SCAN_gap_without_the_coupling_eV": 1.06, "r²SCAN_gap_with_the_coupling_eV": 1.05, "valence_top_at": "near k = (0.02, 0.23, 0)", "conduction_bottom_at": "zone-boundary point k = (1, 0, 0)", "valence_spin_splitting_meV": 0, "valence_spin_splitting_coefficient_α_eV_Å": 0, "conduction_spin_splitting_meV": 0, "conduction_spin_splitting_coefficient_α_eV_Å": 0}, "structure": {"cell": {"a": 18.388, "b": 7.361, "c": 6.582, "beta": 98.51}, "sites": [["K", "4i", 0.229, 0, 0.2269], ["Ti", "4g", 0, 0.2243, 0], ["P", "4i", 0.3631, 0, 0.7822], ["Se", "4i", 0.0622, 0, 0.8162], ["Se", "4i", 0.2447, 0, 0.7362], ["Se", "4i", 0.4143, 0, 0.1137], ["Se", "8j", 0.0861, 0.2591, 0.3412]], "relaxed_in": "r²SCAN+rVV10", "starting_structure": "a calculated one from the Materials Project"}, "ground_state": {"method": "r²SCAN+rVV10", "program": "dft", "energy_above_hull_meV_per_atom": 0, "magnetic_order": "none"}, "notes_on_the_results": {"notes": ["Without the coupling, neither edge is a threefold level that lies clear of the other bands, so no split-off energy is given.", "The remaining notes are on the crystal's structure and ground state.", "At its size, the gap in r²SCAN+rVV10 is typically 20 to 40% too narrow, by our tests, and can be under half the real one."]}, "run_times": {"this_property": ["r²SCAN single point (16 atoms, 24 k-points): 10 s on 4 vCPUs (AMD EPYC).", "r²SCAN single point (16 atoms, 90 k-points): 9 s on 16 vCPUs (AMD EPYC).", "r²SCAN single point with band energies, 2 runs (16 atoms, 24 k-points): 13 s (bands at 39 k-points) and 17 s (bands at 75 k-points) on 16 vCPUs (AMD EPYC).", "r²SCAN single point with band energies (16 atoms, 24 k-points, bands at 15 k-points): 28 s on 4 vCPUs (Intel Xeon).", "r²SCAN+SOC single point with band energies (16 atoms, 24 k-points, with a search for the band edges over many further k-points): 25 s on 16 vCPUs (AMD EPYC).", "Together these used 20 vCPU-minutes."]}}